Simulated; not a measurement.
{"formula": "Rb2TcI2Cl4", "space_group": "I4/mmm", "property": "relaxed structure and formation energy", "method": {"name": "r²SCAN+rVV10", "program": "dft"}, "notes": ["A learned potential took the relaxation's first steps, and DFT finished it. No distortion of lower symmetry was looked for, except any that an order of spins or orbitals brings, so the crystal may be unstable against one.", "The values with spin–orbit coupling rest on a further run, with no atom moved and the spins started along c. All the others leave it out.", "The hull is built from a list of measured and predicted phases of these elements, in the same method. Most of those were relaxed by a learned potential and then loosely by DFT, which in a few left the potential's cell as it was.", "In our tests the cohesive energies of 22 transition metals missed by 0.4 eV per atom on average, and a compound carries its elements' errors in proportion.", "The density takes Tc's mass number as 98.", "The formation energy is relative to bcc Rb, hcp Tc, solid I₂ and Cl₂ molecules.", "Our list of phases has no other structure of this formula, so none was compared.", "Technetium has no stable isotope, so this crystal is radioactive.", "Its gap is called direct or indirect in the zone of the magnetic cell, which is twice as large as the crystal's primitive cell and folds its bands.", "Without a U, the gap in r²SCAN+rVV10 of a compound with moments on an open d shell can be several times too narrow.", "With spin–orbit coupling a gap in r²SCAN+rVV10 is usually too narrow, so it needn't be nearer the real one than the gap without.", "r²SCAN+rVV10 can choose the wrong magnetic order, or give one to a crystal that really has none."], "values": {"formation_energy_eV_per_atom": -1.456, "energy_above_hull_meV_per_atom": 22, "cohesive_energy_eV_per_atom": 3.29, "band_gap_eV": 1.76, "gap_is_direct": false, "least_direct_gap_eV": 1.79, "density_g_per_cm3": 3.89, "volume_Å3_per_atom": 31.5, "magnetic_order": "antiferromagnetic", "kind_of_order_is_decided_in_this_method": true, "net_moment_μB_per_formula_unit": 0.0, "formation_energy_with_spin_orbit_eV_per_atom": -1.452, "band_gap_with_spin_orbit_eV": 1.47, "dimensions_of_bonding": 3, "is_polar": false, "nearest_neighbours_Å": {"Tc–Cl": 2.36, "Tc–I": 2.74, "Rb–Cl": 3.67}, "neighbours": {"Rb": "8 Cl at 3.67 Å and 4 I at 3.75 Å [RbCl₈I₄ cuboctahedron]", "Tc": "4 Cl at 2.36 Å and 2 I at 2.74 Å [TcCl₄I₂ octahedron]", "I": "1 Tc at 2.74 Å and 4 Rb at 3.75 Å", "Cl": "1 Tc at 2.36 Å and 4 Rb at 3.67 Å"}, "lowest_mixture_of_other_formulas": [{"formula": "Rb2TcCl6", "space_group": "Fm-3m", "share_of_atoms": 0.667, "formation_energy_eV_per_atom": -1.752, "structure_is_from": "the Materials Project"}, {"formula": "Rb2TcI6", "space_group": "Fm-3m", "share_of_atoms": 0.333, "formation_energy_eV_per_atom": -0.931, "structure_is_from": "the Materials Project"}], "energy_above_that_mixture_meV_per_atom": 22}, "structure": {"cell": {"a": 7.489, "c": 10.109}, "sites": [["Rb", "4d", 0, 0.5, 0.25], ["Tc", "2a", 0, 0, 0], ["I", "4e", 0, 0, 0.2706], ["Cl", "8h", 0.2232, 0.2232, 0]], "relaxed_in": "r²SCAN+rVV10", "before_relaxation": {"source": "a calculated one from the Alexandria database", "space_group": "I4/mmm", "cell": {"a": 7.729, "c": 10.515}, "sites": [["Rb", "4d", 0, 0.5, 0.25], ["Tc", "2a", 0, 0, 0], ["I", "4e", 0, 0, 0.2624], ["Cl", "8h", 0.2176, 0.2176, 0]]}}, "notes_on_the_results": {"on_the_method": {"known_error": "On compounds with a large volume per atom in our tests, it missed measured formation enthalpies by 0.06 eV per atom and volumes by 1.7% on average. Its competing phases and elements may have used any of our builds. Put on one zero, their energies agreed within 0.13 meV per atom in nine of ten, but about one magnetic run in fifty ended in another state."}}, "run_times": {"relaxation_and_ground_state": ["The learned potential PET-MAD, first guess at the structure, which DFT may not use (9 atoms): 13 s on 4 vCPUs (AMD EPYC).", "r²SCAN+rVV10 single point, 8 runs: from 8 s (9 atoms, 45 k-points, light settings) to 22 s (9 atoms, 128 k-points, spin-polarised) on 4 vCPUs (Intel Xeon), summing to 2.1 min.", "r²SCAN+rVV10 single point, 3 runs (18 atoms, spin-polarised): from 4 s (32 k-points, light settings) to 11 s (64 k-points) on 16 vCPUs, summing to 19 s.", "r²SCAN+rVV10 relaxation (9 atoms, 45 k-points, spin-polarised, 5 steps): 10 s on 16 vCPUs (Intel Xeon).", "r²SCAN+rVV10 single point with band energies, 3 runs (18 atoms, spin-polarised): from 10 s (18 k-points, bands at 9 k-points) to 53 s (64 k-points, bands at 29 k-points) on 16 vCPUs, summing to 76 s.", "r²SCAN+rVV10+SOC single point with band energies, 2 runs (18 atoms, 18 k-points): 14 s (bands at 9 k-points) and 15 s (with a search for the band edges over many further k-points) on 16 vCPUs (AMD EPYC).", "Together these used 45 vCPU-minutes."]}}